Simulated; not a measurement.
{"formula": "Zr2Pd2GaSb", "space_group": "I-42d", "property": "dielectric response", "method": {"name": "r²SCAN perturbation theory, at 0 K", "program": "dft"}, "notes": ["In our tests on crystals that have gaps under 1.5 eV and no Pb or Bi, the electronic permittivity was up to 40% off.", "The indices and the reflectance, at normal incidence, hold well below the gap and above the vibrations, and the polarisability is by Clausius and Mossotti's relation. A single permittivity is a mean over directions, and the single index and the reflectance follow from the mean electronic permittivity. The principal indices are listed lowest first, and the birefringence is their spread.", "Tensors have x along a and y in the plane of a and b, and a Born tensor is that of the atom at its site's listed position, with a row for each direction of the field.", "The listed frequencies are harmonic, at Γ and transverse, with each degenerate set given once. Stability away from Γ wasn't calculated.", "The static permittivity is for a cell that keeps its shape, so it leaves out any part from a piezoelectric strain.", "The values leave out spin–orbit coupling.", "The remaining notes are on the crystal's structure and ground state.", "In an intermetallic compound, boride, carbide or silicide of a transition metal, the gap in r²SCAN can be too wide as well as too narrow."], "caution": "Some of these results are doubtful; see the notes after them.", "structure": {"cell": {"a": 6.266, "c": 12.507}, "sites": [["Zr", "8c", 0, 0, 0.2441], ["Pd", "8d", 0.246, 0.25, 0.125], ["Ga", "4a", 0, 0, 0], ["Sb", "4b", 0, 0, 0.5]], "relaxed_in": "r²SCAN", "starting_structure": "a calculated one from the Open Quantum Materials Database"}, "values": {"static_permittivity": 22.9, "electronic_permittivity": 18.9, "ionic_permittivity": 4.01, "refractive_index": 4.35, "principal_refractive_indices": [4.348, 4.348, 4.354], "birefringence": 0.007, "reflectance_below_the_gap": 0.392, "electronic_polarisability_Å3_per_formula_unit": 25.1, "static_permittivity_tensor": [[22.9, 0, 0], [0, 22.9, 0], [0, 0, 23.1]], "electronic_permittivity_tensor": [[18.9, 0, 0], [0, 18.9, 0], [0, 0, 19.0]], "born_charges_e": [{"site": "Zr", "mean": 2.67, "tensor": [[2.9, 0.43, 0], [0.44, 2.47, 0], [0, 0, 2.66]]}, {"site": "Pd", "mean": -3.37, "tensor": [[-3.39, 0, 0], [0, -3.35, -0.15], [0, -0.56, -3.36]]}, {"site": "Ga", "mean": 0.8, "tensor": [[0.85, 0.11, 0], [-0.11, 0.85, 0], [0, 0, 0.7]]}, {"site": "Sb", "mean": 0.58, "tensor": [[0.52, -0.19, 0], [0.19, 0.52, 0], [0, 0, 0.71]]}], "infrared_active_frequencies_cm-1": [109, 114, 124, 126, 131, 138, 171, 176, 181, 195, 203, 207, 219, 226], "permittivity_that_each_adds": [0.04, 0.05, 0.07, 0.01, 0.01, 0.01, 0.13, 0.06, 0.46, 1.27, 0.5, 0.77, 0.55, 0.06], "other_optical_frequencies_cm-1": [111, 138, 139, 139, 166, 186, 192, 195, 212], "highest_polar_longitudinal_frequency_cm-1": 230}, "ground_state": {"method": "r²SCAN", "program": "dft", "energy_above_hull_meV_per_atom": 0, "magnetic_order": "none"}, "notes_on_the_results": {"notes": ["The k-mesh may be coarse for the vibrations. It wasn't refined further, since a small error in their forces would change the static permittivity by under 4%.", "The least direct gap is only 0.65 eV in r²SCAN, whose gaps are usually too narrow, so the electronic permittivity and the figures that grow with it may be too large. In our tests r²SCAN's ε∞ was 7% above measurement in GaAs, but 29% in Cu₂O, whose band edge has d states.", "Of the 4.01 that the ions add to the mean permittivity, 1.27 comes from the vibration at 195 cm⁻¹ (kinetic energy 52% Zr, 32% Pd and 14% Ga), 0.77 from that at 207 cm⁻¹ (52% Pd and 39% Zr) and 0.55 from that at 219 cm⁻¹ (71% Zr and 15% Sb). The lowest vibration that adds 0.1 or more is at 171 cm⁻¹ (52% Ga, 17% Sb, 16% Zr and 15% Pd), and adds 0.13. The polar vibrations' mean frequency, weighted by what each adds and taken over inverse squares, is 195 cm⁻¹. That leaves out those under 124 cm⁻¹, which together add only 0.10.", "The lowest optical vibration's kinetic energy is 47% Sb, 31% Pd and 19% Zr, and the highest one's 51% Zr, 26% Pd and 23% Sb."], "on_the_method": {"known_error": "In our tests against measurements, in r²SCAN, electronic permittivities over 5, in transition metals' compounds, were typically 16% too high (12 crystals), and static ones from 20 to 40 were 16% off (20, mostly measured at room temperature)."}}, "run_times": {"this_property": ["r²SCAN DFPT Γ-point phonons, permittivity and Born charges with their ground state (12 atoms, 147 k-points, further k-points of its own for the field's response): 94 s on 16 vCPUs (Intel Xeon)."]}}